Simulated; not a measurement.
{"formula": "Sc2Zr2O7", "space_group": "C2/m", "property": "spin–orbit splittings at the band edges", "method": {"name": "r²SCAN with spin–orbit coupling", "program": "dft", "known_error": "In our tests on 11 semiconductors with no atom heavier than tellurium, r²SCAN's split-off energies were typically 5% under the measured ones (in Carrier and Wei, arXiv:cond-mat/0403409), while its gaps are usually too narrow, and its spin splittings have had only one test against measurement (Sakano et al., arXiv:1205.3005)."}, "notes": ["The bands, and so the gap, were made self-consistent with spin–orbit coupling, with no atom moved.", "The crystal has an inversion, which with time reversal keeps every level twofold, so no band's spins are split.", "Coordinates of k are in the reciprocal axes of the conventional cell.", "The remaining notes are on the crystal's structure and ground state.", "The gap in r²SCAN is typically 20 to 30% too narrow, by our tests."], "structure": {"cell": {"a": 6.707, "b": 8.922, "c": 5.479, "beta": 100.57}, "sites": [["Sc", "4g", 0, 0.3113, 0], ["Zr", "4i", 0.2578, 0, 0.3969], ["O", "2c", 0, 0, 0.5], ["O", "4i", 0.4442, 0, 0.7438], ["O", "8j", 0.2284, 0.1846, 0.1953]], "relaxed_in": "r²SCAN", "starting_structure": "a calculated one from the Alexandria database"}, "values": {"r²SCAN_gap_without_the_coupling_eV": 4.87, "r²SCAN_gap_with_the_coupling_eV": 4.87, "valence_top_at": "zone-boundary point k = (0, 1, 0.5)", "conduction_bottom_at": "Γ", "valence_spin_splitting_meV": 0, "valence_spin_splitting_coefficient_α_eV_Å": 0, "conduction_spin_splitting_meV": 0, "conduction_spin_splitting_coefficient_α_eV_Å": 0}, "ground_state": {"method": "r²SCAN", "program": "dft", "energy_above_hull_meV_per_atom": 178, "magnetic_order": "none"}, "notes_on_the_results": {"notes": ["Without the coupling, neither edge is a threefold level that lies clear of the other bands, so no split-off energy is given."]}, "run_times": {"this_property": ["r²SCAN+SOC single point with band energies (11 atoms, 64 k-points, with a search for the band edges over many further k-points): 12 s on 16 vCPUs (AMD EPYC)."]}}